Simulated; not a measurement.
{"formula": "YSc2Ga", "space_group": "Cmcm", "property": "a calculation that gave no result", "of": {"calculation": "magnetocrystalline anisotropy", "settings": {"functional": "r2SCAN", "self-consistent": false}}, "method": {"name": "magnetocrystalline anisotropy, for the crystal as relaxed in r²SCAN", "program": "dft"}, "notes": ["The remaining notes are on the crystal's structure and ground state.", "r²SCAN can give a metal moments that are too large, or that the real one lacks, and can choose the wrong order."], "caution": "The crystal's structure or ground state is in some doubt; see the notes after the results.", "structure": {"cell": {"a": 3.648, "b": 11.711, "c": 9.082}, "sites": [["Y", "4c", 0, 0.0527, 0.25], ["Sc", "8f", 0, 0.3591, 0.0455], ["Ga", "4c", 0, 0.757, 0.25]], "relaxed_in": "r²SCAN", "starting_structure": "a calculated one from the Alexandria database"}, "ground_state": {"method": "r²SCAN", "program": "dft", "energy_above_hull_meV_per_atom": 59, "magnetic_order": "ferromagnetic"}, "notes_on_the_results": {"notes": ["The anisotropy is not settled, since the spins' response to spin–orbit coupling could not be solved.", "The remaining notes are on the crystal's structure and ground state.", "The crystal's relaxation moved far from the starting structure."]}, "run_times": {"this_calculation": ["r²SCAN single point with force-theorem magnetic anisotropy, stopped by an error (8 atoms, 192 k-points, spin-polarised): 49 s on 16 vCPUs (Intel Xeon)."]}}